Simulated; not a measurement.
{"formula": "Ba3Au2Sn3", "space_group": "Cmcm", "property": "relaxed structure and formation energy", "method": {"name": "r²SCAN", "program": "dft", "known_error": "On alloys and other crystals with few anions or none in our tests, it missed measured formation enthalpies by 0.05 eV per atom and volumes by 1.5% on average. Its competing phases and elements may have used any of our builds. Put on one zero, their energies agreed within 0.13 meV per atom in nine of ten, but about one magnetic run in fifty ended in another state."}, "notes": ["A learned potential took the relaxation's first steps, and DFT finished it. No distortion of lower symmetry was looked for, except any that an order of spins or orbitals brings, so the crystal may be unstable against one.", "The values with spin–orbit coupling rest on a further run, with no atom moved. All the others leave it out.", "The hull is built from a list of measured and predicted phases of these elements, in the same method. Most of those were relaxed by a learned potential and then loosely by DFT, which in a few left the potential's cell as it was.", "In our tests the cohesive energies of 22 transition metals missed by 0.4 eV per atom on average, and a compound carries its elements' errors in proportion.", "The states at the Fermi level are averaged over about 0.1 eV.", "A label such as Ba1 counts that element's sites, in the structure's order.", "The formation energy is relative to bcc Ba, fcc Au and grey Sn.", "Our list of phases has no other structure of this formula, so none was compared.", "r²SCAN puts grey tin, the reference for Sn, about 0.1 eV per atom too far below white tin, the metal (against the real difference in Mehl et al., arXiv:2010.07168). So a metal's formation energy can be about 0.1 eV too high for each Sn atom, as our fit to measured intermetallics also finds, with a wide scatter. That changes its energy above the hull only where elemental Sn is a competing phase."], "structure": {"cell": {"a": 4.731, "b": 12.77, "c": 17.853}, "sites": [["Ba", "4c", 0, 0.0691, 0.25], ["Ba", "8f", 0, 0.3546, 0.0964], ["Au", "8f", 0, 0.3529, 0.623], ["Sn", "4c", 0, 0.7802, 0.25], ["Sn", "8f", 0, 0.0829, 0.0523]], "relaxed_in": "r²SCAN", "before_relaxation": {"source": "a calculated one from the Alexandria database", "space_group": "Cmcm", "cell": {"a": 4.764, "b": 12.825, "c": 17.963}, "sites": [["Ba", "4c", 0, 0.0724, 0.25], ["Ba", "8f", 0, 0.3568, 0.0965], ["Au", "8f", 0, 0.3498, 0.6227], ["Sn", "4c", 0, 0.7851, 0.25], ["Sn", "8f", 0, 0.0843, 0.0518]]}}, "values": {"formation_energy_eV_per_atom": -0.774, "energy_above_hull_meV_per_atom": 43, "cohesive_energy_eV_per_atom": 3.62, "band_gap_eV": 0.0, "states_at_fermi_level_per_eV_per_atom": 0.73, "unenhanced_sommerfeld_coefficient_mJ_per_K2_per_mol_of_atoms": 1.71, "density_g_per_cm3": 7.16, "volume_Å3_per_atom": 33.71, "magnetic_order": "none", "formation_energy_with_spin_orbit_eV_per_atom": -0.78, "band_gap_with_spin_orbit_eV": 0.0, "states_at_fermi_level_with_spin_orbit_per_eV_per_atom": 0.7, "dimensions_of_bonding": 3, "is_polar": false, "nearest_neighbours_Å": {"Au–Sn": 2.8, "Ba–Au": 3.42, "Ba–Sn": 3.53}, "neighbours": {"Ba1": "4 Au at 3.42 Å, 5 Sn (2 at 3.53, 2 at 3.59 and 1 at 3.69 Å) and 6 Ba (4 at 4.54 and 2 at 4.56 Å)", "Ba2": "7 Sn at 3.56 to 3.84 Å, 4 Au (2 at 3.58, 1 at 3.76 and 1 at 3.92 Å) and 3 Ba (2 at 4.54 and 1 at 4.56 Å)", "Au": "3 Sn (2 at 2.80 and 1 at 2.83 Å) and 6 Ba at 3.42 to 3.92 Å", "Sn1": "2 Au at 2.83 Å (106° apart) and 7 Ba (2 at 3.59, 1 at 3.69 and 4 at 3.74 Å)", "Sn2": "2 Au at 2.80 Å, 1 Sn at 2.82 Å and 6 Ba at 3.53 to 3.84 Å"}, "lowest_mixture_of_other_formulas": [{"formula": "BaAuSn", "space_group": "Imm2", "share_of_atoms": 0.75, "formation_energy_eV_per_atom": -0.807, "structure_is_from": "OQMD"}, {"formula": "BaSn", "space_group": "Cmcm", "share_of_atoms": 0.25, "formation_energy_eV_per_atom": -0.846, "structure_is_from": "the Materials Project"}], "energy_above_that_mixture_meV_per_atom": 43}, "notes_on_the_results": {"notes": ["The relaxed crystal is itself among the listed phases, one from Alexandria.", "No lower state came from starting with parallel or opposed spins. The first, coarse run had moments, which died in the relaxation."]}, "run_times": {"relaxation_and_ground_state": ["The learned potential PET-MAD, first guess at the structure, which DFT may not use (16 atoms): 14 s on 4 vCPUs (AMD EPYC).", "r²SCAN single point, 11 runs: from 26 s (16 atoms, 80 k-points, light settings) to 5.0 min (32 atoms, 48 k-points, spin-polarised, light settings) on 4 vCPUs, summing to 15 min.", "r²SCAN relaxation, 2 runs (16 atoms, 96 k-points, spin-polarised, 6 steps): 2.4 to 3.0 min each on 4 vCPUs.", "r²SCAN single point with band energies (16 atoms, 96 k-points, bands at 112 k-points): 1.8 min on 4 vCPUs (Intel Xeon 6975P-C).", "r²SCAN single point with density of states (16 atoms, 54 k-points, 432-point k-mesh for the density of states): 55 s on 4 vCPUs (Intel Xeon 6975P-C).", "r²SCAN+SOC single point with density of states (16 atoms, 54 k-points, 432-point k-mesh for the density of states): 82 s on 16 vCPUs (AMD EPYC).", "Together these used 1.9 vCPU-hours."]}}